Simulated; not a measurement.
{"formula": "V3MoRh4", "space_group": "Pmma", "property": "orbital make-up of the electronic states", "method": {"name": "r²SCAN, with Löwdin's projections of the states", "program": "our DFT code", "known_error": "In our tests on 61 crystals, our DFT code and VASP agreed within 0.05 eV on a centre and 1 point on a share nine times in ten, but another choice of orbitals often changes a share by 10 to 60% of itself, and typically moves a centre by 0.1 eV, or by 0.3 for an early metal's d and 0.7 for a metal's p."}, "notes": ["Our DFT code projects the states on free atoms' orbitals, made orthogonal by Löwdin's method, and our own script averages over energy, so counts and shares are approximate.", "A shell's centre is the mean energy of the middle 80% of its filled states, over all its element's atoms, and its marks are the means around their 10% and 90% points. Its count includes its share of the bonds, so a formally empty shell has one too.", "Energies are from the Fermi level, and states are counted down to −12 eV, or −17 for V 3d and Mo 4d. A shell may have gaps between its marks, so its centre is a mean and needn't be a level. Weight in a distant band can pull a mark far out, and the centre too.", "Densities of states are of both spins, and are converged to about 5%, except beside narrow peaks and in dips. Those at the Fermi level are averaged over about 0.1 eV, so beside a steep edge they take in its tail.", "The rest of the states lies in shells that aren't named, such as most elements' outer s, or in no orbital, as between the atoms. Most metals' empty p shells aren't projected on, so their neighbours' counts and shares take in part of that weight.", "The remaining notes are on the crystal's structure and ground state.", "r²SCAN can give a metal moments that are too large, or that the real one lacks, and can choose the wrong order."], "caution": "The crystal's structure or ground state is in some doubt; see the notes after the results.", "structure": {"cell": {"a": 8.704, "b": 5.459, "c": 4.637}, "sites": [["V", "2a", 0, 0, 0], ["V", "2e", 0.25, 0, 0.3546], ["V", "2f", 0.25, 0.5, 0.3519], ["Mo", "2b", 0, 0.5, 0], ["Rh", "4h", 0, 0.2479, 0.5], ["Rh", "4k", 0.25, 0.2458, 0.8555]], "relaxed_in": "r²SCAN", "starting_structure": "a calculated one from the Alexandria database"}, "values": {"filled_shells": {"V 3d": {"electrons_per_atom": 3.8, "centre_eV": -1.93, "lower_mark_eV": -4.6, "upper_mark_eV": -0.3}, "Mo 4d": {"electrons_per_atom": 5.2, "centre_eV": -2.77, "lower_mark_eV": -5.1, "upper_mark_eV": -0.5}, "Rh 4d": {"electrons_per_atom": 8.2, "centre_eV": -3.23, "lower_mark_eV": -5.0, "upper_mark_eV": -1.2}}, "states_at_the_fermi_level_per_eV_per_atom": 0.91, "mean_states_per_eV_per_atom_in_ranges_from_the_fermi_level": {"−1.5 to 0 eV": 1.11, "−0.3 to 0 eV": 0.91, "0 to 0.3 eV": 0.93, "0 to 1.5 eV": 1.08}, "shares_at_the_fermi_level_percent": {"V 3d": 54, "Rh 4d": 24, "Mo 4d": 12, "the rest": 10}, "states_at_the_fermi_level_per_eV_per_atom_of_its_element": {"V 3d": 1.3, "Mo 4d": 0.86, "Rh 4d": 0.44}}, "ground_state": {"method": "r²SCAN", "program": "our DFT code", "energy_above_hull_meV_per_atom": 51, "magnetic_order": "antiferromagnetic", "kind_of_order_is_decided_in_this_method": false}, "notes_on_the_results": {"notes": ["Within 1.5 eV of the Fermi level the density of states, per eV and atom and averaged over about 0.1 eV, is highest (1.51) at +1.20 eV. Within 1.5 eV of the Fermi level it is lowest (0.70) at +0.45 eV.", "The remaining notes are on the crystal's structure and ground state.", "The magnetic order is undecided, since the lowest states are too close to rank with confidence.", "In its magnetic order, a distortion shifts atoms by up to 0.04 Å, which is averaged out in the structure that is given."]}, "run_times": {"this_property": ["Our DFT code, r²SCAN single point with density of states (32 atoms, 100 k-points, 800-point k-mesh for the density of states, spin-polarised): 7.2 min on 16 vCPUs (AMD EPYC)."]}}